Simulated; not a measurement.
{"formula": "K4NiP2S8", "space_group": "P-1", "property": "spin–orbit splittings at the band edges", "method": {"name": "r²SCAN with spin–orbit coupling", "program": "dft", "known_error": "In our tests on 11 semiconductors with no atom heavier than tellurium, r²SCAN's split-off energies were typically 5% under the measured ones (in Carrier and Wei, arXiv:cond-mat/0403409), while its gaps are usually too narrow, and its spin splittings have had only one test against measurement (Sakano et al., arXiv:1205.3005)."}, "notes": ["The bands, and so the gap, were made self-consistent with spin–orbit coupling, with no atom moved.", "The crystal has an inversion, which with time reversal keeps every level twofold, so no band's spins are split.", "Coordinates of k are in the reciprocal axes of the conventional cell.", "The remaining notes are on the crystal's structure and ground state.", "The gap in r²SCAN+rVV10 is typically 20 to 30% too narrow, by our tests."], "values": {"r²SCAN_gap_without_the_coupling_eV": 1.52, "r²SCAN_gap_with_the_coupling_eV": 1.51, "valence_top_at": "zone-boundary point k = (0.5, 0.5, 0.5)", "conduction_bottom_at": "zone-boundary point k = (0.5, 0, 0)", "valence_spin_splitting_meV": 0, "valence_spin_splitting_coefficient_α_eV_Å": 0, "conduction_spin_splitting_meV": 0, "conduction_spin_splitting_coefficient_α_eV_Å": 0}, "structure": {"cell": {"a": 6.357, "b": 6.815, "c": 8.865, "alpha": 87.06, "beta": 79.28, "gamma": 83.51}, "sites": [["K", "2i", 0.2697, 0.7691, 0.5037], ["K", "2i", 0.2878, 0.3242, 0.1343], ["Ni", "1a", 0, 0, 0], ["P", "2i", 0.1666, 0.2613, 0.7355], ["S", "2i", 0.1434, 0.8078, 0.1704], ["S", "2i", 0.2287, 0.5203, 0.8071], ["S", "2i", 0.2298, 0.2471, 0.5042], ["S", "2i", 0.3135, 0.024, 0.8482]], "relaxed_in": "r²SCAN+rVV10", "starting_structure": "a calculated one from the Open Quantum Materials Database"}, "ground_state": {"method": "r²SCAN+rVV10", "program": "dft", "energy_above_hull_meV_per_atom": 5, "magnetic_order": "none"}, "notes_on_the_results": {"notes": ["Without the coupling, neither edge is a threefold level that lies clear of the other bands, so no split-off energy is given."]}, "run_times": {"this_property": ["r²SCAN single point (15 atoms, 24 k-points): 12 s on 4 vCPUs (AMD EPYC).", "r²SCAN single point (15 atoms, 120 k-points): 11 s on 16 vCPUs (AMD EPYC).", "r²SCAN single point with band energies, 2 runs (15 atoms, 24 k-points): 7 s (bands at 67 k-points) and 9 s (bands at 106 k-points) on 16 vCPUs (AMD EPYC).", "r²SCAN+SOC single point with band energies (15 atoms, 24 k-points, with a search for the band edges over many further k-points): 31 s on 16 vCPUs (Intel Xeon).", "Together these used 16 vCPU-minutes."]}}